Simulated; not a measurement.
{"formula": "Zn2Sc2O5", "space_group": "R3m", "property": "band gap under pressure", "method": {"name": "r²SCAN, from cells of slightly less and more volume with the shape and atoms relaxed, at 0 K", "program": "dft", "known_error": "In our tests of r²SCAN on nine mostly stiff crystals without moments, the gap's dE/d ln V was on average 1.0 eV from the measured one and its dE/dP 7 meV per GPa, though a soft crystal's error per GPa can be many times that."}, "notes": ["The remaining notes are on the crystal's structure and ground state.", "The gap in r²SCAN is typically 20 to 30% too narrow, by our tests."], "caution": "Some of these results are doubtful; see the notes after them.", "structure": {"cell": {"a": 3.341, "c": 34.065}, "sites": [["Zn", "3a", 0, 0, 0], ["Zn", "3a", 0, 0, 0.1607], ["Sc", "3a", 0, 0, 0.4138], ["Sc", "3a", 0, 0, 0.5801], ["O", "3a", 0, 0, 0.0808], ["O", "3a", 0, 0, 0.2181], ["O", "3a", 0, 0, 0.3516], ["O", "3a", 0, 0, 0.4765], ["O", "3a", 0, 0, 0.9427]], "relaxed_in": "r²SCAN", "starting_structure": "a calculated one from the Alexandria database"}, "values": {"gap_slope_with_pressure_meV_per_GPa": null, "gap_slope_with_log_volume_eV": null, "least_direct_gap_slope_with_log_volume_eV": -3.05, "hydrostatic_bulk_modulus_GPa": 160}, "ground_state": {"method": "r²SCAN", "program": "dft", "energy_above_hull_meV_per_atom": 106, "band_gap_eV": 3.04, "magnetic_order": "none"}, "notes_on_the_results": {"notes": ["With 2% less and more volume (steps of 0.02 in ln V), and the shape and atoms relaxed, the pressure changes by +3.34 and −3.07 GPa, which is a bulk modulus of 160 GPa. Each 1% of volume changes a by 0.30% and c by 0.41%.", "The r²SCAN gap changes by −25 meV when squeezed and by −18 meV when stretched. Those make no single slope, as the bottom of the conduction bands moves to another k-point when stretched. The squeezed side alone gives a dE/d ln V of 1.25 eV and the stretched side −0.92, and neither counts as a result.", "The least direct gap changes by +60 meV when squeezed and by −62 meV when stretched, so its dE/d ln V is −3.05 eV and its dE/dP is 19.0 meV per GPa."]}, "run_times": {"this_property": ["r²SCAN relaxation in a fixed cell, 5 runs (9 atoms, 432 k-points): from 6 s (1 step) to 13 s (4 steps) on 16 vCPUs (AMD EPYC), summing to 45 s.", "r²SCAN single point with band energies, 3 runs (9 atoms, 100 k-points, bands at 36 k-points): 7 to 9 s each on 4 vCPUs (AMD EPYC), summing to 24 s.", "Together these used 14 vCPU-minutes."]}}